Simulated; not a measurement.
{"formula": "Ag4(SO4)Te", "space_group": "P2_13", "property": "surface energy and band edges", "of": {"face": "(1 1 0)", "termination": "half a plane of O, with Ag at 0.87 Å, half a plane of S2O4 at 1.22 Å, O at 1.64 Å, Ag at 2.31 Å, half a plane of O at 2.44 Å and AgO at 2.62 Å beneath it as cut"}, "method": {"name": "r²SCAN on a slab", "program": "dft"}, "notes": ["The cut isn't flat, but goes round some atoms.", "The slab is bare and stoichiometric. A learned potential (PET-OMat) chose its cut and starting positions, from which r²SCAN relaxed it, with its middle held.", "The values leave out spin–orbit coupling.", "The remaining notes are on the crystal's structure and ground state.", "A crystal with this formula and space group has been made, but this one began from another, predicted structure, and needn't have the same arrangement of atoms.", "r²SCAN puts Cu's and Ag's filled d levels too high, so such a compound's gap is typically 0.8 to 1.5 eV too narrow, and can close."], "caution": "Some of these results are doubtful; see the notes after them.", "values": {"surface_energy_J_per_m2": null, "ionisation_energy_eV": null, "electron_affinity_eV": null}, "structure": {"cell": {"a": 8.741}, "sites": [["Ag", "4a", 0.2593, 0.2593, 0.2593], ["Ag", "12b", 0.0418, 0.6524, 0.2756], ["Te", "4a", 0.5709, 0.5709, 0.5709], ["S", "4a", 0.8763, 0.8763, 0.8763], ["O", "4a", 0.9731, 0.9731, 0.9731], ["O", "12b", 0.0299, 0.2627, 0.7106]], "relaxed_in": "r²SCAN", "starting_structure": "a calculated one from the Open Quantum Materials Database", "slab": {"atoms": 80, "thickness_A": 12.4, "surface_cell": {"a": 8.74, "b": 12.36, "gamma": 90.0}}}, "ground_state": {"method": "r²SCAN", "program": "dft", "energy_above_hull_meV_per_atom": 0, "magnetic_order": "none"}, "notes_on_the_results": {"notes": ["More than 3.5 Å below the face, neighbouring atoms move 0.6 Å against each other as the slab relaxes, so it may no longer be a piece of this crystal. So its figures are unreliable, and none is given as a value.", "The cut breaks 13.0 Ag–O (2.39 to 2.70 Å) and 3.7 Ag–Te (2.83 Å) bonds per nm², besides 5.6 Ag–Ag (2.81 to 2.95 Å) contacts, for the two new faces together."], "on_the_method": {"known_error": "None applies, since it gives no value."}}, "run_times": {"this_property": ["The learned potential PET-OMat, first guess at the structure, which DFT may not use (40 atoms): 18 s on 4 vCPUs (AMD EPYC).", "The learned potential PET-OMat, screening and relaxations of candidate slabs, 4 runs: from 3.3 min (at most 128 atoms, 1 face) to 7.7 min (at most 128 atoms, 6 faces) on 16 vCPUs, summing to 21 min.", "r²SCAN relaxation in a fixed cell, 9 runs (4 k-points, cell with vacuum): from 42 s (80 atoms, 8 steps) to 2.7 min (120 atoms, 8 steps) on 16 vCPUs, summing to 15 min.", "r²SCAN single point, 15 runs: from 18 s (80 atoms, 4 k-points, cell with vacuum) to 15 min (160 atoms, 25 k-points, cell with vacuum) on 16 vCPUs, summing to 35 min.", "r²SCAN single point, 3 runs (40 atoms): from 14 s (3×3×3 k-mesh) to 29 s (20 k-points) on 4 vCPUs (AMD EPYC), summing to 69 s.", "r²SCAN single point with band energies, 4 runs (cell with vacuum): from 3.1 min to 6.8 min (both of those: 120 atoms, 9 k-points, bands at 16 k-points) on 16 vCPUs, summing to 21 min.", "r²SCAN single point with band energies (40 atoms, 3×3×3 k-mesh, bands at 1 k-point): 13 s on 4 vCPUs (AMD EPYC).", "HSE06 single point with band energies (40 atoms, 3×3×3 k-mesh, bands at 1 k-point): 34 s on 32 vCPUs (AMD EPYC).", "HSE06 single point (80 atoms, 4 k-points, cell with vacuum): 1.9 min on 16 vCPUs (AMD EPYC).", "Together these used 26 vCPU-hours.", "These runs were for 6 cuts of its faces together."]}}